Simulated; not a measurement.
{"formula": "C11H15BO3", "space_group": "P-1", "property": "relaxed structure and formation energy", "method": {"name": "r²SCAN+rVV10", "program": "dft", "known_error": "On molecular and organic crystals with hydrogen in our tests, none with a Hubbard U, it put 14 formation energies 0.1 eV per atom below their measured enthalpies, and made volumes 5% too small, on average. Its competing phases and elements may have used any of our builds. Put on one zero, their energies agreed within 0.13 meV per atom in nine of ten, but about one magnetic run in fifty ended in another state."}, "notes": ["The hull is built from a list of measured and predicted phases of these elements, in the same method. Most of those were relaxed by a learned potential and then loosely by DFT, which in a few left the potential's cell as it was.", "The formation energy leaves out zero-point energy, which matters with so much hydrogen.", "The cohesive energy is relative to free atoms, and not to free molecules.", "An organic compound can lie far above the hull and still keep, since its bonds change only over high barriers.", "The groups are judged by their atoms' distances, and leave out bonds to metals.", "A label such as C1 counts that element's sites, in the structure's order.", "The formation energy is relative to graphite, H₂ molecules, α-rhombohedral B and O₂ molecules.", "Our list of phases has no other structure of this formula, so none was compared.", "In a crystal of molecules, the gap in r²SCAN+rVV10 was typically 35 to 45% narrower than by G₀W₀ in our tests."], "structure": {"cell": {"a": 6.931, "b": 7.729, "c": 10.366, "alpha": 97.26, "beta": 94.43, "gamma": 107.62}, "sites": [["C", "2i", 0.0141, 0.089, 0.2633], ["C", "2i", -0.0092, 0.197, 0.6678], ["C", "2i", 0.0788, 0.0532, 0.6691], ["C", "2i", 0.0535, 0.3541, 0.5984], ["C", "2i", 0.1283, 0.3418, 0.0734], ["C", "2i", 0.1813, 0.8104, 0.2679], ["C", "2i", 0.1854, 0.0972, 0.1982], ["C", "2i", 0.268, 0.9538, 0.2019], ["C", "2i", 0.2862, 0.2634, 0.1342], ["C", "2i", 0.409, 0.2145, 0.0266], ["C", "2i", 0.4331, 0.4085, 0.2425], ["H", "2i", -0.0428, 0.4444, 0.6072], ["H", "2i", 0.0513, 0.8003, 0.736], ["H", "2i", 0.0176, 0.2384, -0.0001], ["H", "2i", 0.0453, 0.3934, 0.1463], ["H", "2i", 0.2049, 0.4571, 0.0251], ["H", "2i", 0.2502, 0.7024, 0.2726], ["H", "2i", 0.3139, 0.1005, 0.9527], ["H", "2i", 0.3521, 0.448, 0.3218], ["H", "2i", 0.4021, 0.9544, 0.155], ["H", "2i", 0.3294, 0.2612, 0.5296], ["H", "2i", 0.4227, 0.8598, 0.5589], ["H", "2i", 0.4678, 0.3333, 0.9774], ["H", "2i", 0.4518, 0.645, 0.7152], ["H", "2i", 0.5112, 0.532, 0.2025], ["H", "2i", 0.4599, 0.8213, 0.9339], ["B", "2i", 0.2677, 0.0298, 0.6], ["O", "2i", 0.1955, 0.3936, 0.5321], ["O", "2i", 0.3098, 0.8705, 0.6078], ["O", "2i", 0.3869, 0.1587, 0.5363]], "relaxed_in": "r²SCAN+rVV10", "before_relaxation": {"source": "a measured one from the Crystallography Open Database", "space_group": "P-1", "cell": {"a": 6.987, "b": 7.943, "c": 11.096, "alpha": 93.2, "beta": 94.21, "gamma": 109.87}, "sites": [["C", "2i", 0.0118, 0.0804, 0.2692], ["C", "2i", 0.015, 0.2049, 0.6617], ["C", "2i", 0.0888, 0.0598, 0.6631], ["C", "2i", 0.0897, 0.3642, 0.5939], ["C", "2i", 0.1251, 0.3204, 0.0727], ["C", "2i", 0.1496, 0.7999, 0.2737], ["C", "2i", 0.1768, 0.0863, 0.2033], ["C", "2i", 0.2438, 0.9418, 0.2076], ["C", "2i", 0.2819, 0.2501, 0.1357], ["C", "2i", 0.4034, 0.2062, 0.0387], ["C", "2i", 0.4187, 0.3966, 0.2289], ["H", "2i", 0.0221, 0.4463, 0.6021], ["H", "2i", 0.034, 0.8226, 0.7322], ["H", "2i", 0.0372, 0.2298, 0.013], ["H", "2i", 0.0449, 0.3495, 0.1318], ["H", "2i", 0.1952, 0.4262, 0.034], ["H", "2i", 0.1979, 0.7043, 0.2752], ["H", "2i", 0.3134, 0.1138, 0.9808], ["H", "2i", 0.3381, 0.4222, 0.289], ["H", "2i", 0.3535, 0.9402, 0.1655], ["H", "2i", 0.3807, 0.2559, 0.5409], ["H", "2i", 0.4067, 0.8662, 0.5696], ["H", "2i", 0.4675, 0.312, 0.9984], ["H", "2i", 0.4782, 0.643, 0.7329], ["H", "2i", 0.4828, 0.5032, 0.1894], ["H", "2i", 0.4937, 0.8349, 0.9245], ["B", "2i", 0.2708, 0.0333, 0.5948], ["O", "2i", 0.227, 0.4033, 0.5288], ["O", "2i", 0.2981, 0.8742, 0.6041], ["O", "2i", 0.396, 0.1574, 0.5306]]}}, "values": {"formation_energy_eV_per_atom": -0.367, "energy_above_hull_meV_per_atom": 143, "cohesive_energy_eV_per_atom": 4.86, "band_gap_eV": 3.27, "gap_is_direct": true, "least_direct_gap_eV": 3.27, "density_g_per_cm3": 1.31, "volume_Å3_per_atom": 8.68, "magnetic_order": "none", "covalent_groups_of_non_metals_per_formula_unit": {"C11H15BO3": 1}, "dimensions_of_bonding": 0, "is_polar": false, "nearest_neighbours_Å": {"H–O": 0.98, "C–H": 1.08, "C–O": 1.23, "B–O": 1.36, "C–C": 1.38}, "neighbours": {"C1, C6 and C8": "1 H at 1.08 Å and 2 C at 1.38 to 1.40 Å (C–C–C 120 to 124°)", "C2 and C7": "3 C at 1.40 to 1.52 Å", "C3": "2 C at 1.40 and 1.42 Å (117° apart) and 1 B at 1.59 Å", "C4": "1 H at 1.10 Å, 1 O at 1.23 Å and 1 C at 1.46 Å (O–C–C 128°)", "C5, C10 and C11": "3 H at 1.09 to 1.10 Å and 1 C at 1.53 to 1.54 Å", "C9": "4 C (1 at 1.52, 2 at 1.53 and 1 at 1.54 Å)", "H1, H2, H3, H4, H5, H6, H7, H8, H9, H12, H13, H14 and H15": "1 C at 1.08 to 1.10 Å", "H10 and H11": "1 O at 0.98 to 1.00 Å, facing 1 O at 1.58 to 1.74 Å (O–H···O 167 to 176°)", "B": "2 O at 1.36 and 1.37 Å (120° apart) and 1 C at 1.59 Å", "O1": "1 C at 1.23 Å", "O2 and O3": "1 H at 0.98 to 1.00 Å and 1 B at 1.36 to 1.37 Å"}, "lowest_mixture_of_other_formulas": [{"formula": "CH4", "space_group": "I-43m", "share_of_atoms": 0.5, "formation_energy_eV_per_atom": -0.258, "structure_is_from": "the Materials Project"}, {"formula": "C", "share_of_atoms": 0.267}, {"formula": "H3BO3", "space_group": "P3_2", "share_of_atoms": 0.233, "formation_energy_eV_per_atom": -1.633, "structure_is_from": "the Materials Project"}], "energy_above_that_mixture_meV_per_atom": 143}, "measured": ["Measured at an unlisted temperature: a = 6.987 Å, b = 7.943 Å, c = 11.096 Å, α = 93.20°, β = 94.21° and γ = 109.87° (Forensi et al., Tetrahedron, 2020; COD 1566146). The relaxed volume is 9.4% smaller. In the measured cell, the relaxed fractional coordinates put every atom but H within 0.25 Å of its measured place, and every H within 0.46 Å. A measured place of H is often rough, above all where it was found with X-rays, which hardly see H and put it too near the atom that it is bonded to."], "notes_on_the_results": {"notes": ["DFT reaches this structure both by itself and after a learned potential has taken the relaxation's first steps. No distortion of lower symmetry was looked for, except any that an order of spins or orbitals brings, so the crystal may be unstable against one.", "Its volume ends 9% smaller and its cell's c ends 7% shorter than in the measured structure from which it began. The calculation leaves out thermal and zero-point expansion.", "The strongest bonds, judged by their lengths, form separate C₁₁H₁₅BO₃ groups, and the shortest contact between those is H–O at 1.74 Å. Between atoms other than H it is O–O at 2.72 Å.", "No moments survive from a start with parallel spins.", "The band gap is direct, at the zone-boundary point k = (0, 0.5, −0.5). Here k is in the reciprocal axes of the conventional cell."]}, "run_times": {"relaxation_and_ground_state": ["The learned potential PET-MAD, first guess at the structure, which DFT may not use (60 atoms): 40 s on 4 vCPUs (Intel Xeon).", "r²SCAN+rVV10 single point, 2 runs (60 atoms, 18 k-points, spin-polarised): 9 to 19 s each on 16 vCPUs (Intel Xeon).", "r²SCAN+rVV10 relaxation, 5 runs (60 atoms): from 13 s (24 k-points, 2 steps) to 41 s (18 k-points, 17 steps) on 16 vCPUs (Intel Xeon), summing to 2.2 min.", "r²SCAN+rVV10 single point with band energies, 3 runs (60 atoms, 24 k-points): from 13 s (bands at 15 k-points) to 16 s (bands at 38 k-points) on 16 vCPUs, summing to 43 s.", "Together these used 57 vCPU-minutes."]}}